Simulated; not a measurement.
{"formula": "Ba3MnS5", "space_group": "I4/mcm", "property": "relaxed structure and formation energy", "method": {"name": "r²SCAN+rVV10", "program": "dft", "known_error": "On compounds with a large volume per atom in our tests, it missed measured formation enthalpies by 0.06 eV per atom and volumes by 1.7% on average. Its competing phases and elements may have used one too. Put on one zero, their energies agreed within 0.13 meV per atom in nine of ten, but about one magnetic run in fifty ended in another state."}, "notes": ["A learned potential took the relaxation's first steps, and DFT finished it. No distortion of lower symmetry was looked for, except any that an order of spins or orbitals brings, so the crystal may be unstable against one.", "The hull is built from a list of measured and predicted phases of these elements, in the same method. Most of those were relaxed by a learned potential and then loosely by DFT, which in a few left the potential's cell as it was.", "In our tests the cohesive energies of 22 transition metals missed by 0.4 eV per atom on average, and a compound carries its elements' errors in proportion.", "A label such as Ba1 counts that element's sites, in the structure's order.", "The formation energy is relative to bcc Ba, antiferromagnetic δ-Mn (lower in r²SCAN+rVV10 than its usual form) and orthorhombic S₈.", "Our list of phases has no other structure of this formula, so none was compared.", "Without a U, the gap in r²SCAN+rVV10 of a compound with moments on an open d shell can be several times too narrow.", "r²SCAN+rVV10 can choose the wrong magnetic order, or give one to a crystal that really has none."], "structure": {"cell": {"a": 8.316, "c": 13.889}, "sites": [["Ba", "4a", 0, 0, 0.25], ["Ba", "8h", 0.1626, 0.6626, 0], ["Mn", "4b", 0, 0.5, 0.25], ["S", "4c", 0, 0, 0], ["S", "16l", 0.1412, 0.6412, 0.3505]], "relaxed_in": "r²SCAN+rVV10", "before_relaxation": {"source": "a calculated one from the Open Quantum Materials Database", "space_group": "I4/mcm", "cell": {"a": 8.435, "c": 13.895}, "sites": [["Ba", "4a", 0, 0, 0.25], ["Ba", "8h", 0.1637, 0.6637, 0], ["Mn", "4b", 0, 0.5, 0.25], ["S", "4c", 0, 0, 0], ["S", "16l", 0.1398, 0.6398, 0.3502]]}}, "values": {"formation_energy_eV_per_atom": -1.881, "energy_above_hull_meV_per_atom": 51, "cohesive_energy_eV_per_atom": 4.72, "band_gap_eV": 0.43, "gap_is_direct": false, "least_direct_gap_eV": 0.54, "density_g_per_cm3": 4.34, "volume_Å3_per_atom": 26.68, "magnetic_order": "antiferromagnetic", "kind_of_order_is_decided_in_this_method": true, "net_moment_μB_per_formula_unit": 0.0, "dimensions_of_bonding": 3, "is_polar": false, "nearest_neighbours_Å": {"Mn–S": 2.17, "Ba–S": 3.1}, "neighbours": {"Ba1": "10 S (2 at 3.47 and 8 at 3.50 Å)", "Ba2": "8 S (2 at 3.10, 2 at 3.11 and 4 at 3.27 Å)", "Mn": "4 S at 2.17 Å [MnS₄ tetrahedron, angles 100 to 114°]", "S1": "6 Ba (4 at 3.11 and 2 at 3.47 Å)", "S2": "1 Mn at 2.17 Å and 5 Ba (1 at 3.10, 2 at 3.27 and 2 at 3.50 Å)"}, "shortest_distances_of_other_pairs_Å": {"Ba–Ba": 3.82, "Ba–Mn": 3.96}, "lowest_mixture_of_other_formulas": [{"formula": "BaMnS3", "space_group": "Pnma", "share_of_atoms": 0.556, "formation_energy_eV_per_atom": -1.518, "structure_is_from": "OQMD"}, {"formula": "BaS", "space_group": "Fm-3m", "share_of_atoms": 0.444, "formation_energy_eV_per_atom": -2.448, "structure_is_from": "the Materials Project"}], "energy_above_that_mixture_meV_per_atom": 51}, "notes_on_the_results": {"notes": ["Through its 10 S, Ba1 shares faces with 8 Ba, edges with 4 Ba and 4 Mn, and corners with 10 Ba. Through its 8 S, Ba2 shares faces with 9 Ba, edges with 2 Mn, and corners with 6 Ba and 2 Mn. Through its 4 S, Mn shares edges with 8 Ba, and corners with 4 Ba.", "The relaxed crystal is itself among the listed phases, one from OQMD.", "The band gap is indirect, from Γ to the zone-boundary point k = (0.5, 0.5, 0). The least direct gap lies at a point near k = (0.29, 0.29, 0). Here k is in the reciprocal axes of the conventional cell."]}, "run_times": {"relaxation_and_ground_state": ["The learned potential PET-OMat, first guess at the structure, which DFT may not use (18 atoms): 12 s on 4 vCPUs (AMD EPYC).", "r²SCAN+rVV10 single point (18 atoms, 3×3×3 k-mesh, spin-polarised): 23 s on 4 vCPUs (AMD EPYC).", "r²SCAN+rVV10 single point, 17 runs: from 8 s (18 atoms, 5×5×5 k-mesh, light settings) to 36 s (36 atoms, 64 k-points, spin-polarised, light settings) on 16 vCPUs (AMD EPYC), summing to 5.9 min.", "r²SCAN+rVV10 relaxation (18 atoms, 75 k-points, spin-polarised, 4 steps): 20 s on 16 vCPUs (AMD EPYC).", "r²SCAN+rVV10 single point with band energies, 2 runs (18 atoms, 75 k-points, spin-polarised): 27 s (bands at 28 k-points) and 45 s (bands at 50 k-points) on 16 vCPUs (AMD EPYC).", "Together these used 2.0 vCPU-hours."]}}